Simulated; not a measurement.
{"series": "A free film of monoclinic (P2₁/c) HfO2 with (-101) faces, 8 layers of cations thick, at its crystal's own lattice, with n × (O added as a peroxide) on each face of the cell", "what_changes": "the number n", "about": "These values are gathered from the members' own records, and the series may have further members that aren't given here. A pair of members is compared in the methods that have both. The methods disagree on it if two put it in opposite orders, each by more than any stated margin, and it's otherwise too close to tell if one is within that margin. Signs are counted likewise. A percentage is null where the mean size is within the margin. Agreement between methods doesn't show that they're right.", "quantities": [{"quantity": "the mean surface energy of its two faces, against free O2 at 0 K, in J/m²", "methods_and_checks": ["Single points, in VASP unless another code is named, on r²SCAN+rVV10 structures that the learned potential PET-MAD searched, at 0 K with static nuclei. One-shot HSE06 is HSE06's energy and levels on r²SCAN+rVV10's orbitals, without self-consistency. It hasn't been checked against measurements. A search with twice the effort, from another seed, found a lower form, by over 0.02 J/m², in 3 of 34 films with an ending or moved ions that keep their phase. The largest gain was 0.09 J/m², or 8% of their mean surface energy. The records give the forms so found, but a film with no such start may have missed as much."], "members": [{"member": "n = 1", "r²SCAN+rVV10": 1.886, "r²SCAN": 1.659, "PBEsol": 1.487, "LDA": 1.62, "one-shot HSE06": 1.533, "HSE06": 1.524}, {"member": "n = 3", "r²SCAN+rVV10": 2.41, "r²SCAN": 2.299, "PBEsol": 2.002, "LDA": 1.854, "one-shot HSE06": 2.344}], "agreement": {"margin": 0.02, "all methods": {"on_each_member's_sign": {"agree": 2, "disagree": 0}, "on_each_pair's_order": {"agree": 1, "disagree": 0}}, "r²SCAN against r²SCAN+rVV10": {"on_each_member's_sign": {"agree": 2, "disagree": 0}, "on_each_pair's_order": {"agree": 1, "disagree": 0}, "mean_difference": -0.169, "mean_absolute_difference_as_percent_of_the_mean_size": 7.9, "mean_absolute_difference_in_changes_between_members_as_percent_of_their_mean_size": 22.1}, "PBEsol against r²SCAN+rVV10": {"on_each_member's_sign": {"agree": 2, "disagree": 0}, "on_each_pair's_order": {"agree": 1, "disagree": 0}, "mean_difference": -0.404, "mean_absolute_difference_as_percent_of_the_mean_size": 18.8, "mean_absolute_difference_in_changes_between_members_as_percent_of_their_mean_size": 1.7}, "LDA against r²SCAN+rVV10": {"on_each_member's_sign": {"agree": 2, "disagree": 0}, "on_each_pair's_order": {"agree": 1, "disagree": 0}, "mean_difference": -0.411, "mean_absolute_difference_as_percent_of_the_mean_size": 19.1, "mean_absolute_difference_in_changes_between_members_as_percent_of_their_mean_size": 55.3}, "one-shot HSE06 against r²SCAN+rVV10": {"on_each_member's_sign": {"agree": 2, "disagree": 0}, "on_each_pair's_order": {"agree": 1, "disagree": 0}, "mean_difference": -0.21, "mean_absolute_difference_as_percent_of_the_mean_size": 9.8, "mean_absolute_difference_in_changes_between_members_as_percent_of_their_mean_size": 54.8}}}, {"quantity": "the film's energy over the compound's usual crystal, against free O2 at 0 K, in meV per cation", "methods_and_checks": ["Single points, in VASP unless another code is named, on r²SCAN+rVV10 structures that the learned potential PET-MAD searched, at 0 K with static nuclei. One-shot HSE06 is HSE06's energy and levels on r²SCAN+rVV10's orbitals, without self-consistency. It hasn't been checked against measurements. A search with twice the effort, from another seed, found a lower form, by over 0.02 J/m², in 3 of 34 films with an ending or moved ions that keep their phase. The largest gain was 0.09 J/m², or 8% of their mean surface energy. The records give the forms so found, but a film with no such start may have missed as much."], "members": [{"member": "n = 1", "r²SCAN+rVV10": 510.5, "r²SCAN": 449.0, "PBEsol": 402.3, "LDA": 438.3, "one-shot HSE06": 415.0, "HSE06": 412.4}, {"member": "n = 3", "r²SCAN+rVV10": 652.3, "r²SCAN": 622.3, "PBEsol": 541.7, "LDA": 501.6, "one-shot HSE06": 634.4}], "agreement": {"margin": 3.0, "all methods": {"on_each_member's_sign": {"agree": 2, "disagree": 0}, "on_each_pair's_order": {"agree": 1, "disagree": 0}}, "r²SCAN against r²SCAN+rVV10": {"on_each_member's_sign": {"agree": 2, "disagree": 0}, "on_each_pair's_order": {"agree": 1, "disagree": 0}, "mean_difference": -45.8, "mean_absolute_difference_as_percent_of_the_mean_size": 7.9, "mean_absolute_difference_in_changes_between_members_as_percent_of_their_mean_size": 22.2}, "PBEsol against r²SCAN+rVV10": {"on_each_member's_sign": {"agree": 2, "disagree": 0}, "on_each_pair's_order": {"agree": 1, "disagree": 0}, "mean_difference": -109.0, "mean_absolute_difference_as_percent_of_the_mean_size": 18.8, "mean_absolute_difference_in_changes_between_members_as_percent_of_their_mean_size": 1.7}, "LDA against r²SCAN+rVV10": {"on_each_member's_sign": {"agree": 2, "disagree": 0}, "on_each_pair's_order": {"agree": 1, "disagree": 0}, "mean_difference": -111.0, "mean_absolute_difference_as_percent_of_the_mean_size": 19.2, "mean_absolute_difference_in_changes_between_members_as_percent_of_their_mean_size": 55.4}, "one-shot HSE06 against r²SCAN+rVV10": {"on_each_member's_sign": {"agree": 2, "disagree": 0}, "on_each_pair's_order": {"agree": 1, "disagree": 0}, "mean_difference": -56.7, "mean_absolute_difference_as_percent_of_the_mean_size": 9.8, "mean_absolute_difference_in_changes_between_members_as_percent_of_their_mean_size": 54.7}}}, {"quantity": "the film's gap, in eV", "methods_and_checks": ["Single points, in VASP unless another code is named, on r²SCAN+rVV10 structures that the learned potential PET-MAD searched, at 0 K with static nuclei. One-shot HSE06 is HSE06's energy and levels on r²SCAN+rVV10's orbitals, without self-consistency. The crystals' ionisation energies in HSE06, one-shot or self-consistent, against 9 from photoemission on oxides and GaN: 7% off on average (our mark is 10%), and 3 are too large in size; the changes between them are 71% off (mark 50%), and 24 of 27 go the right way. This missed our marks. A search with twice the effort, from another seed, found a lower form, by over 0.02 J/m², in 3 of 34 films with an ending or moved ions that keep their phase. The largest gain was 0.09 J/m², or 8% of their mean surface energy. The records give the forms so found, but a film with no such start may have missed as much. One-shot gaps are wider than self-consistent ones by 10% in TiO2, 32% in CeO2, and within 5% of them in our other compounds that had both."], "members": [{"member": "n = 1", "r²SCAN+rVV10": 3.65, "one-shot HSE06": 4.99, "HSE06": 4.83}, {"member": "n = 3", "r²SCAN+rVV10": 3.56, "one-shot HSE06": 4.98}], "agreement": {"margin": 0.05, "all methods": {"on_each_member's_sign": {"agree": 2, "disagree": 0}, "on_each_pair's_order": {"agree": 0, "disagree": 0, "too_close_to_tell": 1}}, "one-shot HSE06 against r²SCAN+rVV10": {"on_each_member's_sign": {"agree": 2, "disagree": 0}, "on_each_pair's_order": {"agree": 0, "disagree": 0, "too_close_to_tell": 1}, "mean_difference": 1.38, "mean_absolute_difference_as_percent_of_the_mean_size": 38.3, "mean_absolute_difference_in_changes_between_members_as_percent_of_their_mean_size": 88.9}}}, {"quantity": "the crystal's ionisation energy through the film's faces, as their mean, in eV", "methods_and_checks": ["Single points, in VASP unless another code is named, on r²SCAN+rVV10 structures that the learned potential PET-MAD searched, at 0 K with static nuclei. One-shot HSE06 is HSE06's energy and levels on r²SCAN+rVV10's orbitals, without self-consistency. The crystals' ionisation energies in HSE06, one-shot or self-consistent, against 9 from photoemission on oxides and GaN: 7% off on average (our mark is 10%), and 3 are too large in size; the changes between them are 71% off (mark 50%), and 24 of 27 go the right way. This missed our marks. A search with twice the effort, from another seed, found a lower form, by over 0.02 J/m², in 3 of 34 films with an ending or moved ions that keep their phase. The largest gain was 0.09 J/m², or 8% of their mean surface energy. The records give the forms so found, but a film with no such start may have missed as much. One-shot gaps are wider than self-consistent ones by 10% in TiO2, 32% in CeO2, and within 5% of them in our other compounds that had both."], "members": [{"member": "n = 1", "r²SCAN+rVV10": 8.37, "one-shot HSE06": 9.1, "HSE06": 9.18}, {"member": "n = 3", "r²SCAN+rVV10": 8.45, "one-shot HSE06": 9.19}], "agreement": {"margin": 0.05, "all methods": {"on_each_member's_sign": {"agree": 2, "disagree": 0}, "on_each_pair's_order": {"agree": 1, "disagree": 0}}, "one-shot HSE06 against r²SCAN+rVV10": {"on_each_member's_sign": {"agree": 2, "disagree": 0}, "on_each_pair's_order": {"agree": 1, "disagree": 0}, "mean_difference": 0.735, "mean_absolute_difference_as_percent_of_the_mean_size": 8.7, "mean_absolute_difference_in_changes_between_members_as_percent_of_their_mean_size": 12.5}}}, {"quantity": "the energy of the change from the bare film, against free O2 at 0 K, in eV for each (O added as a peroxide)", "methods_and_checks": ["Single points, in VASP unless another code is named, on r²SCAN+rVV10 structures that the learned potential PET-MAD searched, at 0 K with static nuclei. One-shot HSE06 is HSE06's energy and levels on r²SCAN+rVV10's orbitals, without self-consistency. It hasn't been checked against measurements. A search with twice the effort, from another seed, found a lower form, by over 0.02 J/m², in 3 of 34 films with an ending or moved ions that keep their phase. The largest gain was 0.09 J/m², or 8% of their mean surface energy. The records give the forms so found, but a film with no such start may have missed as much."], "members": [{"member": "n = 1", "r²SCAN+rVV10": 0.078, "r²SCAN": 0.094, "PBEsol": -0.019, "LDA": -0.203, "one-shot HSE06": 0.131, "HSE06": 0.123}, {"member": "n = 3", "r²SCAN+rVV10": 0.404, "r²SCAN": 0.493, "PBEsol": 0.365, "LDA": 0.101, "one-shot HSE06": 0.629}], "agreement": {"margin": 0.03, "all methods": {"on_each_member's_sign": {"agree": 1, "disagree": 1}, "on_each_pair's_order": {"agree": 1, "disagree": 0}}, "r²SCAN against r²SCAN+rVV10": {"on_each_member's_sign": {"agree": 2, "disagree": 0}, "on_each_pair's_order": {"agree": 1, "disagree": 0}, "mean_difference": 0.0525, "mean_absolute_difference_as_percent_of_the_mean_size": 21.8, "mean_absolute_difference_in_changes_between_members_as_percent_of_their_mean_size": 22.4}, "PBEsol against r²SCAN+rVV10": {"on_each_member's_sign": {"agree": 1, "disagree": 0, "too_close_to_tell": 1}, "on_each_pair's_order": {"agree": 1, "disagree": 0}, "mean_difference": -0.068, "mean_absolute_difference_as_percent_of_the_mean_size": 28.2, "mean_absolute_difference_in_changes_between_members_as_percent_of_their_mean_size": 17.8}, "LDA against r²SCAN+rVV10": {"on_each_member's_sign": {"agree": 1, "disagree": 1}, "on_each_pair's_order": {"agree": 1, "disagree": 0}, "mean_difference": -0.292, "mean_absolute_difference_as_percent_of_the_mean_size": 121.2, "mean_absolute_difference_in_changes_between_members_as_percent_of_their_mean_size": 6.7}, "one-shot HSE06 against r²SCAN+rVV10": {"on_each_member's_sign": {"agree": 2, "disagree": 0}, "on_each_pair's_order": {"agree": 1, "disagree": 0}, "mean_difference": 0.139, "mean_absolute_difference_as_percent_of_the_mean_size": 57.7, "mean_absolute_difference_in_changes_between_members_as_percent_of_their_mean_size": 52.8}}}, {"quantity": "the mean surface stress, in N/m", "methods_and_checks": ["Single points, in VASP unless another code is named, on r²SCAN+rVV10 structures that the learned potential PET-MAD searched, at 0 K with static nuclei. One-shot HSE06 is HSE06's energy and levels on r²SCAN+rVV10's orbitals, without self-consistency. It hasn't been checked against measurements. A search with twice the effort, from another seed, found a lower form, by over 0.02 J/m², in 3 of 34 films with an ending or moved ions that keep their phase. The largest gain was 0.09 J/m², or 8% of their mean surface energy. The records give the forms so found, but a film with no such start may have missed as much."], "members": [{"member": "n = 1", "r²SCAN+rVV10": 1.42}, {"member": "n = 3", "r²SCAN+rVV10": 0.32}]}]}